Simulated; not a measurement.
{"formula": "BaBiInBr6", "space_group": "P-31c", "property": "electric field gradients and quadrupole couplings", "method": {"name": "r²SCAN+rVV10", "program": "dft", "known_error": "In our tests on 74 crystals, 83 quadrupole couplings of various elements lay typically 10% from the measured ones, and within 25% four times in five, though small ones can be far off."}, "notes": ["The gradients are for atoms at rest. Vzz is the tensor's principal value of largest size. A coupling is the size of eQVzz/h, for the isotope's tabulated quadrupole moment Q (Stone, IAEA, INDC(NDS)-0833, 2021, and for Bi arXiv:2503.19488). The gradients are calculated with harder PAW data than usual, which can change the gradients at elements other than Bi by about a tenth.", "Spin–orbit coupling is left out, which can move the gradients at and beside Bi and In. In our tests it moved some heavy elements' by next to nothing, and Bi's in Bi₂Se₃ by over half.", "The remaining notes are on the crystal's structure and ground state.", "Without spin–orbit coupling, the gap in r²SCAN+rVV10 of a compound of Pb, Bi or Po can be far wider than the real one, as it is in PbTe and Bi₂Te₃.", "With spin–orbit coupling a gap in r²SCAN+rVV10 is usually too narrow, so it needn't be nearer the real one than the gap without."], "structure": {"cell": {"a": 7.896, "c": 13}, "sites": [["Ba", "2c", "1/3", "2/3", 0.25], ["Bi", "2d", "2/3", "1/3", 0.25], ["In", "2b", 0, 0, 0], ["Br", "12i", 0.0339, 0.3707, 0.6233]], "relaxed_in": "r²SCAN+rVV10", "starting_structure": "a calculated one from the Alexandria database"}, "values": {"sites": {"Ba": {"Vzz_1e21_V_per_m2": 5.09, "asymmetry": 0.0, "isotope": "137Ba", "quadrupole_coupling_size_MHz": 29.0, "highest_NQR_line_MHz": 14.5}, "Bi": {"Vzz_1e21_V_per_m2": 1.64, "asymmetry": 0.0, "Vzz_axis": "along c", "isotope": "209Bi", "quadrupole_coupling_size_MHz": 16.7, "highest_NQR_line_MHz": 2.79}, "In": {"Vzz_1e21_V_per_m2": 1.56, "asymmetry": 0.0, "isotope": "115In", "quadrupole_coupling_size_MHz": 29.2, "highest_NQR_line_MHz": 4.86}, "Br": {"Vzz_1e21_V_per_m2": 21.8, "asymmetry": 0.45, "isotope": "79Br", "quadrupole_coupling_size_MHz": 162, "highest_NQR_line_MHz": 83.9}}}, "ground_state": {"method": "r²SCAN+rVV10", "program": "dft", "energy_above_hull_meV_per_atom": 106, "magnetic_order": "none"}, "notes_on_the_results": {"notes": ["By Löwdin's projections, Bi's p orbital along the axis of Vzz holds 0.66 electrons, and the two across it 0.67 each on average. These counts move charge from anions to cations, so they compare only between sites with like neighbours, and to about 0.03 electron. In our tests an imbalance of under 0.2 electron followed the gradient poorly."]}, "run_times": {"this_property": ["r²SCAN+rVV10 single point with electric field gradients (18 atoms, 75 k-points, 800 eV cutoff): 95 s on 16 vCPUs (Intel Xeon).", "r²SCAN+rVV10 single point (18 atoms, 75 k-points): 19 s on 16 vCPUs (Intel Xeon).", "Together these used 30 vCPU-minutes."]}}